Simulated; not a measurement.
{"formula": "BaSi6N8", "space_group": "Imm2", "property": "point defect", "of": {"defect": "S on N's site", "site": ["N", "4c", 0.2154, 0, 0.5445]}, "method": {"name": "DD-RSH-CAM supercell at one k-point, with the atoms held where r²SCAN left them after a search in PBEsol, and corrected for its size", "program": "VASP 6.6.1, with our DFT code for the band gap and the permittivities, and pydefect 0.10.1 for the correction", "known_error": "Seventeen donors' levels were 0.19 eV from measured ones on average, but the six deeper than 0.1 eV were 0.4 off and the worst 1.7."}, "notes": ["Only the nearest neighbours are listed, so longer bonds may be left out.", "The remaining notes are on the crystal's structure and ground state.", "The gap in r²SCAN is typically 20 to 30% too narrow, by our tests."], "caution": "Some of these results are doubtful; see the notes after them.", "structure": {"cell": {"a": 7.938, "b": 9.356, "c": 4.841}, "sites": [["Ba", "2a", 0, 0, 0], ["Si", "4d", 0, 0.3715, 0.4835], ["Si", "8e", 0.2011, 0.3392, 0.9884], ["N", "4c", 0.2154, 0, 0.5445], ["N", "4d", 0, 0.3176, 0.1386], ["N", "8e", 0.1794, 0.2982, 0.6371]], "relaxed_in": "r²SCAN", "starting_structure": "a calculated one from the Materials Project"}, "values": {"host_band_gap_eV": 5.4, "stable_charges": null, "transition_levels": [{"charges": "+1/-1", "above_valence_band_eV": null, "below_conduction_band_eV": null}]}, "ground_state": {"method": "r²SCAN", "program": "our DFT code", "energy_above_hull_meV_per_atom": 0, "magnetic_order": "none"}, "notes_on_the_results": {"notes": ["Charges from +1 to −1 were calculated, in a supercell of 90 atoms whose images lie 9.7 Å apart. There, at one mean-value k-point, away from Γ, VASP relaxed ten defect structures with PBEsol, and then, with r²SCAN, the best at each charge that the defect held. A relaxation stops, often at its first step in the second functional, once it is predicted to gain under 4 meV more in the first or 8 meV in the second, and that gain is counted. One that runs out of steps may have up to 50 meV left. The size correction (after Kumagai and Oba) uses a static permittivity of 10.2 to 11.1 by axis. Of three sites it is on the one that is lowest at a charge of +1, by 1.71 and 1.77 eV in PBEsol. Its other charges were started only there, and on another site its levels may differ.", "VASP then ran DD-RSH-CAM on two of the defect's structures and on the perfect cell, with the atoms held. Those are the states that were stable in r²SCAN or might become so, and the hybrid hasn't tested any other charge. The valence-band top is the perfect cell's highest level, moved by r²SCAN's step from its k-point to the true top, and the gap of 5.4 eV is DD-RSH-CAM's by our DFT code. DD-RSH-CAM's share of exact exchange falls from 100% at short range to 23% at long range, which is the inverse of the crystal's electronic permittivity, and is half way between at 0.3 Å.", "The study in r²SCAN has these doubts. At a charge of −1, but for the move of the conduction-band bottom to HSE06's, electrons are bound hardly more deeply than in the perfect crystal, if at all, and may lie on the host. So that charge isn't counted. Whether a charge more negative than 0 is stable isn't known, since that turns on an energy that this method can't give. The hybrid ran only on its structures, so a level beside a charge of −1 isn't settled here either.", "As the Fermi level rises through the gap, the defect's charge seems to go from +1 to −1. (+1/−1) isn't settled: at a charge of 0, the search for a trapped electron found only one that has at most a quarter of its orbital on any one atom, and whose depth this method can't give. Whatever that state's energy, the charges +1 and −1 cross 4.78 eV above the valence-band top and 0.62 eV below the conduction-band bottom, so the donor level is at least that deep. The charge of −1 may not be stable at all, since the state at a charge of 0 may lie lower.", "Counting from the valence-band top, the study from r²SCAN's energies, in HSE06's gap of 4.5 eV, has (+1/−1) unsettled at 4.17 eV. Not all of that study's levels are settled.", "At a charge of +1, it has 2 Si at 2.10 Å, where N had 2 Si at 1.67 Å, and lies 0.4 Å off the site. At a charge of −1, it has 2 Si at 2.08 Å, where N had 2 Si at 1.67 Å, and lies 0.5 Å off the site.", "At a charge of −1 the extra electrons spread widely from each of the search's usual starting structures that settled in PBEsol, whose conduction band lies too low. So three distorted starting structures were relaxed again at a k-point where that band lies 0.23 eV higher. The lowest structure that kept those electrons localised was relaxed in r²SCAN at the usual k-point, and kept them there too."]}, "run_times": {"this_property": ["Our DFT code, r²SCAN DFPT permittivity and Born charges with their ground state (15 atoms, 45 k-points, further k-points of its own for the field's response): 8 s on 16 vCPUs (AMD EPYC).", "Our DFT code, RPA@r²SCAN dielectric matrix at one q-point with its ground state (15 atoms, 3 k-points, 750 empty bands, 150 eV screening cutoff): 14 s on 16 vCPUs (AMD EPYC).", "Our DFT code, DD-RSH-CAM single point (15 atoms, 32 k-points): 24 s on 16 vCPUs (AMD EPYC).", "Our DFT code, DD-RSH-CAM's screened stand-in single point with band energies (15 atoms, 32 k-points, bands at 2 k-points): 42 s on 16 vCPUs (AMD EPYC).", "Our DFT code, r²SCAN single point (15 atoms, 45 k-points): 5 s on 4 vCPUs (AMD EPYC).", "Our DFT code, HSE06 single point with band energies (15 atoms, 32 k-points, bands at 2 k-points): 37 s on 16 vCPUs (AMD EPYC).", "Our DFT code, r²SCAN single point with band energies (15 atoms, 135 k-points, bands at 4 k-points): 9 s on 4 vCPUs (AMD EPYC).", "Our DFT code, r²SCAN DFPT Γ-point phonons, permittivity and Born charges with their ground state (15 atoms, 45 k-points, further k-points of its own for the field's response): 22 s on 16 vCPUs (AMD EPYC).", "pydefect, finite-size charge corrections, 21 runs: 2 to 6 s each on 4 vCPUs, summing to 65 s.", "Its runs, timed or not, include those on the perfect crystal, and the semilocal search for the defect's structures."]}}